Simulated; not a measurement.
{"formula": "Cd2TeS", "space_group": "P-4m2", "property": "Bader charges", "method": {"name": "r²SCAN+rVV10, with Bader's analysis of the density", "program": "our DFT code", "known_error": "In our tests on over 100 crystals, our DFT code's and VASP's mean charges of an element differed by 0.01 e in the median, and by about 0.3 e at most, in perchlorates, where our DFT code's match a calculation with all the electrons."}, "notes": ["A Bader charge is not an oxidation state: in a salt it's usually smaller, and in an alloy it also counts how the atoms share the space.", "Our own script averages the atoms' charges, and gives any maximum of the density on a bond between two like atoms of a non-metal or metalloid to those atoms.", "The values leave out spin–orbit coupling.", "The remaining notes are on the crystal's structure and ground state.", "Without spin–orbit coupling, a narrow gap in r²SCAN+rVV10 of a compound of Sb, Te, Hg or Tl can be too wide as well as too narrow.", "With spin–orbit coupling a gap in r²SCAN+rVV10 is usually too narrow, so it needn't be nearer the real one than the gap without."], "caution": "The crystal's structure or ground state is in some doubt; see the notes after the results.", "structure": {"cell": {"a": 4.388, "c": 6.136}, "sites": [["Cd", "2g", 0, 0.5, 0.2806], ["Te", "1a", 0, 0, 0], ["S", "1c", 0.5, 0.5, 0.5]], "relaxed_in": "r²SCAN+rVV10", "starting_structure": "a calculated one from the Open Quantum Materials Database"}, "values": {"mean_charges_e": {"Cd": 0.77, "Te": -0.61, "S": -0.93}, "mean_basin_volumes_Å3": {"Cd": 22.4, "Te": 42.5, "S": 30.8}}, "ground_state": {"method": "r²SCAN+rVV10", "program": "our DFT code", "energy_above_hull_meV_per_atom": 39, "magnetic_order": "none"}, "notes_on_the_results": {"notes": ["The remaining notes are on the crystal's structure and ground state.", "Another structure of this formula, one from Alexandria in space group I-42d, lies 19 meV per atom below the crystal."]}, "run_times": {"this_property": ["Our DFT code, r²SCAN+rVV10 single point with Bader charges (4 atoms, 300 k-points): 11 s on 4 vCPUs (AMD EPYC)."]}}